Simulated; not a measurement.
{"formula": "Mg3MnO4", "space_group": "I4/mmm", "property": "relaxed structure and formation energy", "method": {"name": "r²SCAN+U (U = 1.7 eV on Mn)", "program": "dft", "known_error": "On oxides and halides with a U in our tests, it missed measured formation enthalpies by 0.03 eV per atom and volumes by 1% on average. Its competing phases and elements may have used any of our builds. Put on one zero, their energies agreed within 0.13 meV per atom in nine of ten, but about one magnetic run in fifty ended in another state."}, "notes": ["A learned potential took the relaxation's first steps, and DFT finished it. No distortion of lower symmetry was looked for, except any that an order of spins or orbitals brings, so the crystal may be unstable against one.", "The hull is built from a list of measured and predicted phases of these elements, in the same method. Most of those were relaxed by a learned potential and then loosely by DFT, which in a few left the potential's cell as it was.", "The energies of the metals with a U, and of O₂, F₂ and Cl₂, each have a shift that is fitted to measured formation enthalpies.", "A label such as Mg1 counts that element's sites, in the structure's order.", "The formation energy is relative to hcp Mg, Mn's fitted energy and O₂'s fitted energy.", "The relaxed crystal is itself among the listed phases, one from the Materials Project.", "Its gap is called direct or indirect in the zone of the magnetic cell, which is twice as large as the crystal's primitive cell and folds its bands.", "In our tests on oxides of divalent Mn or Ni, the gap in r²SCAN with a U was mostly too narrow, by up to 1.8 eV.", "r²SCAN+U can choose the wrong magnetic order, or give one to a crystal that really has none."], "values": {"formation_energy_eV_per_atom": -2.754, "energy_above_hull_meV_per_atom": 24, "band_gap_eV": 2.92, "gap_is_direct": false, "least_direct_gap_eV": 3.11, "density_g_per_cm3": 4.06, "volume_Å3_per_atom": 9.8, "magnetic_order": "antiferromagnetic", "kind_of_order_is_decided_in_this_method": true, "net_moment_μB_per_formula_unit": 0.0, "dimensions_of_bonding": 3, "is_polar": false, "nearest_neighbours_Å": {"Mg–O": 2.06, "Mn–O": 2.14}, "neighbours": {"Mg1": "6 O (2 at 2.06 and 4 at 2.14 Å) [MgO₆ octahedron]", "Mg2": "6 O at 2.14 Å [MgO₆ octahedron]", "Mn": "6 O (4 at 2.14 and 2 at 2.22 Å) [MnO₆ octahedron]", "O1": "4 Mg at 2.14 Å and 2 Mn at 2.14 Å", "O2": "5 Mg (1 at 2.06 and 4 at 2.14 Å) and 1 Mn at 2.22 Å"}, "shortest_distances_of_other_pairs_Å": {"Mg–Mg": 3.02, "Mg–Mn": 3.02}, "lowest_mixture_of_other_formulas": [{"formula": "MgO", "space_group": "Fm-3m", "share_of_atoms": 0.75, "formation_energy_eV_per_atom": -3.047, "structure_is_from": "the Materials Project"}, {"formula": "MnO", "space_group": "Fm-3m", "share_of_atoms": 0.25, "formation_energy_eV_per_atom": -1.97, "structure_is_from": "the Materials Project"}], "energy_above_that_mixture_meV_per_atom": 24}, "structure": {"cell": {"a": 4.278, "c": 8.567}, "sites": [["Mg", "2a", 0, 0, 0], ["Mg", "4d", 0, 0.5, 0.25], ["Mn", "2b", 0, 0, 0.5], ["O", "4c", 0, 0.5, 0], ["O", "4e", 0, 0, 0.2408]], "relaxed_in": "r²SCAN+U (U = 1.7 eV on Mn)", "before_relaxation": {"source": "a calculated one from the Materials Project", "space_group": "I4/mmm", "cell": {"a": 4.327, "c": 8.661}, "sites": [["Mg", "2a", 0, 0, 0], ["Mg", "4d", 0, 0.5, 0.25], ["Mn", "2b", 0, 0, 0.5], ["O", "4c", 0, 0.5, 0], ["O", "4e", 0, 0, 0.2412]]}}, "notes_on_the_results": {"notes": ["Through its 6 O, Mg1 shares edges with 8 Mg and 4 Mn, and corners with 4 Mg (Mg–O–Mg 180°) and 2 Mn. Through its 6 O, Mg2 shares edges with 8 Mg and 4 Mn, and corners with 6 Mg (Mg–O–Mg 176 to 180°). Through its 6 O, Mn shares edges with 12 Mg, and corners with 2 Mg and 4 Mn (Mn–O–Mn 180°).", "Another structure of this formula, one from the Materials Project in space group Pm-3m, lies 7 meV per atom above the crystal.", "Occupations of the d shells' natural orbitals, out of 1 for each spin, with U = 1.7 eV on Mn: Mn, majority 1.00 × 3, 0.99 × 2 and minority 0.12, 0.10, 0.04 × 3."]}, "run_times": {"relaxation_and_ground_state": ["r²SCAN+U single point, 5 runs (spin-polarised): from 5 s (8 atoms, 128 k-points) to 20 s (16 atoms, 216 k-points) on 4 vCPUs, summing to 45 s.", "r²SCAN+U single point (16 atoms, 64 k-points, spin-polarised, light settings): 4 s on 16 vCPUs (AMD EPYC).", "r²SCAN+U single point (16 atoms, 64 k-points, spin-polarised, light settings): 3 s on one H100 GPU.", "r²SCAN+U relaxation (8 atoms, 128 k-points, spin-polarised, 6 steps): 15 s on 4 vCPUs (Intel Xeon).", "r²SCAN+U single point with band energies, 2 runs (16 atoms, 216 k-points, spin-polarised): 11 s (bands at 14 k-points) and 36 s (bands at 77 k-points) on 4 vCPUs.", "Together these used 8.2 vCPU-minutes and 3 s of an H100."]}}